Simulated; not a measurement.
{"fragment": "CHOH", "formula": "CH2O", "covered_by": "CO*, 8 in the cell, or 7.8 a nm²", "face": "Ir(111)", "about": "Part of a network of reactions for the thermal atomic layer deposition of Ir on itself. The slab was cut from the crystal at rev-vdW-DF2's lattice (a = 3.859 Å), and is 11.1 Å thick, with its lowest 67% of atoms held. In rev-vdW-DF2's tests of this slab with Cl, CO and an adatom, a finer k-mesh than the energies' moved an energy of adsorption by up to 0.02 eV (1.0%), a wider cell (where the site was the same) by 0.05 eV (2.3%), and more held layers by 0.06 eV (2.9%), where the percentages are of those energies' mean size.", "method": "Plane-wave PAW DFT in our DFT code. rev-vdW-DF2 made the structures and vibrations, from starts that learned potentials proposed, and r²SCAN+rVV10, optB88-vdW and RPBE are single points on those structures. optB88-vdW is close kin to rev-vdW-DF2, so their agreement shows little. RPBE has no dispersion, so it binds large fragments too weakly, to the slab and to each other. A star marks what is adsorbed. Energies are electronic, with no zero-point energy unless they say so. PET-MAD ran with D3 dispersion. The slab is Ir96, with its lowest 64 atoms held, in a cell of 1.03 nm² by 27.5 Å, with a dipole correction. Its k-mesh is 2×2 shifted for structures and 3×3 shifted for energies, which are extrapolated from a Gaussian smearing of 0.2 eV. Each energy had a search for lower electronic states. rev-vdW-DF2's also tested for a magnet, and the other methods have spin only where it found one. In a bond or a structure the slab's atoms are marked (s) and the layer's (l), and z is from the slab's highest atom under the layer alone. Atoms count as bonded within 1.22 times the sum of their covalent radii plus 0.1 Å, and hollows of different stacking aren't told apart. Wavenumbers are with the slab held still, so by the reduced mass the stretch of a bond to one of its atoms is too low, by up to about half where that atom is much the lighter. The layer is held still too, so the stretch of a heavy atom's bond to one of its light atoms can be several times too low. The layer's copies are spectators, and whatever the equation names is added to them. Every structure has that same count, which stay whole on the slab but are arranged anew, and its energy is taken against the layer alone, as its own search arranged it, which needn't be the lowest way. What is added can squeeze the spectators into the rest of a small cell, which can cost more than on a wide face at this coverage. Only a metal atom that is added, bare or in a complex, may bond to spectators, and not if one of its ligands is their like. Any other bond to one counts as another species, and so as another step. Whether such a layer would form, or last at a process's temperature, isn't tested here.", "the_layer_alone_in_rev-vdW-DF2": {"copies_by_their_bonds": {"C to 1 Ir": 8}}, "known_errors": ["Against 9 binding energies of H, O and small molecules on Ru, Rh and Ir, derived from measurements, the mean absolute error was 0.33 eV (29% of the mean size) in rev-vdW-DF2, 0.49 (43%) in r²SCAN+rVV10, 0.33 (29%) in optB88-vdW and 0.29 (25%) in RPBE. In rev-vdW-DF2, all of them were too strong. RPBE's error is mostly that of NH₃ and two alkanes, which it binds too weakly or not at all. In rev-vdW-DF2, 7 differences between them of over 0.2 eV (0.61 on average) were 25% off, and 100% had the right sign. So rev-vdW-DF2 missed our pass mark (0.2 eV and 25%, with differences under 50% off and 85% right in sign). Trends between faces are barely tested. No measured case had a halogen, a precursor or a large ligand, or was on Mo or a compound.", "That check is of clean faces. Among spectators only two values were checked, water's binding among O on Ru and CO's barrier to burning among O on Rh (with 0.44 of a layer, against the measured 0.5), and the mean absolute error was 0.18 eV (20% of the mean size) in rev-vdW-DF2, 0.33 (37%) in r²SCAN+rVV10, 0.18 (21%) in optB88-vdW and 0.27 (30%) in RPBE. These are too few for a pass.", "A lower arrangement may exist. A fragment that is no step's reactant has seldom had such a start.", "Of 161 random states and tops on covered faces, a search twice as long from another seed found one lower by over 0.1 eV for 29 (18%), by 1.12 eV at most, and only a higher one for 25. It found one for 1 of the 2 that had none.", "In 14 random cases with no spin in the narrower cells, VASP's r²SCAN+rVV10 gave the saddles' heights over their two ends within 0.008 eV of this program's on average (1.0% of their mean size), and 0.04 eV at worst."], "search": "The learned potential PET-MAD relaxed 72 starts, and then 32 changes to the lowest. Another learned potential relaxed the lowest again. DFT relaxed 5 of the proposed structures.", "reaction": "CH4(g) + H2O(g) → CHOH* + 2 H2(g)", "its_energy_eV": {"covered": {"rev-vdW-DF2": 1.47, "r²SCAN+rVV10": 1.5, "optB88-vdW": 1.44, "RPBE": 2.46, "range": "1.02 eV, 59% of their mean size (0.06 eV without RPBE)", "signs": "agree"}, "clean": {"rev-vdW-DF2": 0.93, "r²SCAN+rVV10": 0.97, "optB88-vdW": 0.92, "RPBE": 1.55}}, "rise_from_the_clean_face_eV": {"rev-vdW-DF2": 0.54, "r²SCAN+rVV10": 0.53, "optB88-vdW": 0.53, "RPBE": 0.91, "range": "0.38 eV, 61% of their mean size (0.01 eV without RPBE)", "signs": "agree"}, "in_rev-vdW-DF2": {"bonded": "C to 1 Ir", "bonded_on_the_clean_face": "C to 1 Ir", "bonds_to_the_slab_Å": {"C1–Ir(s)": [1.92]}, "own_bonds_Å": {"C1–H2": 1.1, "C1–O3": 1.31, "O3–H4": 0.99}, "bader_charge_e": 0.15, "bader_charges_e": {"C1": 0.55, "H2": 0.1, "O3": -1.06, "H4": 0.56}, "work_function_eV": {"the_layer_alone": 6.23, "with_it": 6.05}, "wavenumbers_cm-1": "73 105 168 311 612 656 939 1149 1278 1371 2980 3285", "to_the_nearest_spectators_Å": ["H4–O(l) 2.67", "C1–C(l) 2.89", "H4–C(l) 2.99"], "structure_Å": "C1 0.00 0.00 1.90; H2 0.13 -0.93 2.47; O3 -0.38 0.95 2.72; H4 -0.50 1.80 2.21; Ir(s) 0.32 0.10 0.01; O(l) 0.51 4.16 2.91; C(l) 2.89 0.10 1.80; C(l) -3.35 2.61 1.80"}, "run_times": ["a search for a fragment's layers with the learned potential PET-MAD (136 atoms): 3,047 s on 16 vCPUs (AMD EPYC).", "anneals by molecular dynamics, and relaxations with a learned potential, and not DFT (112 atoms): 83 s on one shared H100.", "relaxations with a learned potential, and not DFT, 2 runs (112 to 116 atoms): 1 to 2 s each on one shared H100.", "rev-vdW-DF2 relaxation of a slab in our DFT code, 10 runs (112 to 116 atoms): 79 to 450 s each on 16 vCPUs (AMD EPYC, Intel Xeon).", "rev-vdW-DF2 single point on a slab in our DFT code, with a search for lower electronic states, 4 runs (112 to 116 atoms): 47 to 1,848 s each on 16 vCPUs (AMD EPYC, Intel Xeon).", "a search for a fragment's poses with the learned potential PET-MAD (100 atoms): 173 s on 16 vCPUs (AMD EPYC).", "a search for a fragment's poses among spectators with the learned potential PET-MAD (116 atoms): 645 s on 16 vCPUs (AMD EPYC).", "r²SCAN+rVV10 single point on a slab in our DFT code, with a search for lower electronic states, 2 runs (112 to 116 atoms): 311 to 358 s each on 16 vCPUs (AMD EPYC).", "optB88-vdW single point on a slab in our DFT code, with a search for lower electronic states, 2 runs (112 to 116 atoms): 72 to 106 s each on 16 vCPUs (AMD EPYC).", "RPBE single point on a slab in our DFT code, with a search for lower electronic states, 2 runs (112 to 116 atoms): 49 to 102 s each on 16 vCPUs (AMD EPYC, Intel Xeon).", "rev-vdW-DF2 force constants of an adsorbate by finite differences in our DFT code (116 atoms): 567 s on 16 vCPUs (AMD EPYC)."]}